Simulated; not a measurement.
{"formula": "Hf2Fe5SiB2", "space_group": "P4/mbm", "property": "plasma frequency and Fermi velocity", "method": {"name": "r²SCAN", "program": "The DFT code and BoltzTraP2 26.3.1", "known_error": "In our tests on 28 metals, its plasma frequencies missed the measured ones by 13% in the median and were mostly too high, most of all in the magnets Fe and FeSn, at 1.7 and 2.6 times the measured."}, "notes": ["BoltzTraP2 interpolated the bands from 2752 irreducible k-points. The sums over the Fermi surface are at 300 K, without spin–orbit coupling, averaged over magnetic domains. The plasma frequency is Drude's, unscreened. All electrons are taken to have one mean free path λ, which isn't calculated. Correlations that make electrons heavier are left out.", "These are the figures of the magnetic order that is given, and can change much with that order.", "The remaining notes are on the crystal's structure and ground state.", "r²SCAN puts the magnetic metals Cr, Fe and Co too low in energy beside many of their compounds, so one that has been made can seem unstable, most of all where that element is among its competing phases.", "r²SCAN can give a metal moments that are too large, or that the real one lacks, and can choose the wrong order."], "caution": "The crystal's structure or ground state is in some doubt; see the notes after the results.", "values": {"plasma_frequency_eV": 1.99, "rms_fermi_velocity_1e5_m_per_s": 2.04, "resistivity_times_mean_free_path_1e-16_ohm_m2": 28.3, "lowest_plasma_frequency_eV": 1.59, "highest_plasma_frequency_eV": 2.62, "resistivity_times_mean_free_path_along_best_axis_1e-16_ohm_m2": 18.5, "resistivity_times_mean_free_path_along_worst_axis_1e-16_ohm_m2": 38.4, "spin_polarisation_of_current_percent": 8}, "structure": {"cell": {"a": 8.622, "c": 3.028}, "sites": [["Hf", "4g", 0.1771, 0.6771, 0], ["Fe", "2c", 0, 0.5, 0.5], ["Fe", "8j", 0.0653, 0.2165, 0.5], ["Si", "2a", 0, 0, 0], ["B", "4g", 0.38, 0.88, 0]], "relaxed_in": "r²SCAN", "starting_structure": "a calculated one from the Alexandria database"}, "ground_state": {"method": "r²SCAN", "program": "dft", "energy_above_hull_meV_per_atom": 181, "magnetic_order": "ferrimagnetic", "kind_of_order_is_decided_in_this_method": false}, "notes_on_the_results": {"notes": ["The plasma frequency is 1.59 eV in the ab plane and 2.62 along c, with a root mean square of 1.99.", "The resistivity times λ is 38.4 × 10⁻¹⁶ Ω m² in the ab plane and 18.5 along c, with a harmonic mean of 28.3.", "The mean plasma frequency is 1.46 eV for the majority spin and 1.35 eV for the minority spin, which add in squares. In these sums the two spins have 0.10 and 0.31 states per eV and atom, with root-mean-square velocities of 3.02 and 1.59 × 10⁵ m/s. With one relaxation time, the current's spin polarisation is 8%, in favour of the majority spin.", "The remaining notes are on the crystal's structure and ground state.", "The magnetic order is undecided, since the lowest states are too close to rank with confidence.", "In its magnetic order, a distortion strains the crystal by up to 0.9% and shifts atoms by up to 0.04 Å, which is averaged out in the structure that is given."]}, "run_times": {"this_property": ["r²SCAN single point with band energies, 19 runs (20 atoms, 384 k-points, spin-polarised): from 37 s (bands at 74 k-points) to 3.5 min (bands at 320 k-points) on 16 vCPUs, summing to 32 min.", "BoltzTraP2, band interpolation and Boltzmann transport, 5 runs (20 atoms): from 7 s (21 bands, 175 irreducible k-points) to 68 s (22 bands, 2,752 irreducible k-points) on 4 vCPUs (AMD EPYC), summing to 1.8 min.", "Together these used 8.5 vCPU-hours."]}}